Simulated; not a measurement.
{"formula": "Ta4IrC2", "space_group": "Cmcm", "property": "Bader charges", "method": {"name": "r²SCAN, with Bader's analysis of the density", "program": "our DFT code", "known_error": "In our tests on over 100 crystals, our DFT code's and VASP's mean charges of an element differed by 0.01 e in the median, and by about 0.3 e at most, in perchlorates, where our DFT code's match a calculation with all the electrons."}, "notes": ["Sites are numbered by element in the order of the structure's list, and are given only where an element's atoms differ by 0.05 e or more.", "A Bader charge is not an oxidation state: in a salt it's usually smaller, and in an alloy it also counts how the atoms share the space.", "Our own script averages the atoms' charges, and gives any maximum of the density on a bond between two like atoms of a non-metal or metalloid to those atoms.", "Electrons between the atoms, as in an electride, count as an atom's unless the density has a maximum there.", "The values leave out spin–orbit coupling."], "structure": {"cell": {"a": 3.169, "b": 10.823, "c": 11.343}, "sites": [["Ta", "4a", 0, 0, 0], ["Ta", "4c", 0, 0.4149, 0.25], ["Ta", "8f", 0, 0.2654, 0.6064], ["Ir", "4c", 0, 0.1056, 0.25], ["C", "8f", 0, 0.3659, 0.0608]], "relaxed_in": "r²SCAN", "starting_structure": "a calculated one from the Alexandria database"}, "values": {"mean_charges_e": {"Ta": 1.52, "Ir": -1.99, "C": -2.05}, "charges_of_unlike_sites_e": {"Ta1": 1.72, "Ta2": 1.28, "Ta3": 1.55}, "mean_basin_volumes_Å3": {"Ta": 12.9, "Ir": 22.3, "C": 11.7}}, "ground_state": {"method": "r²SCAN", "program": "our DFT code", "energy_above_hull_meV_per_atom": 62, "magnetic_order": "none"}, "run_times": {"this_property": ["Our DFT code, r²SCAN single point with Bader charges (14 atoms, 576 k-points): 24 s on 16 vCPUs (Intel Xeon)."]}}